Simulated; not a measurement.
{"formula": "Al9Si2O16(BO3)", "space_group": "Cm", "property": "large polarons", "method": {"name": "r²SCAN, by Fröhlich's model and Feynman's solution of it, from the band masses, the Born charges and the vibrations at Γ", "program": "dft", "known_error": "In our tests on six simple semiconductors and halides, the electrons' coupling lay within 20% of the value that follows from measurements in five (listed by Devreese, arXiv:cond-mat/0004497) and was half of it in CuCl (whose measured phonon we took from memory), and holes, edges of d or f bands and compounds of Pb, Bi or Po weren't tested."}, "notes": ["Masses are in electron masses, at the polar phonons' energy from each band edge, and α is the Fröhlich coupling. The model leaves out short-range forces, which can trap a carrier whatever its α.", "Here k is in the reciprocal vectors of the cell that is given.", "The remaining notes are on the crystal's structure and ground state.", "The gap in r²SCAN is typically 20 to 30% too narrow, by our tests."], "caution": "Some of these results are doubtful; see the notes after them.", "values": {"electron_frohlich_coupling": 1.87, "electron_polaron_binding_meV": 180, "electron_polaron_mass_m_e": 0.65, "hole_frohlich_coupling": 9.51, "hole_polaron_binding_meV": null, "hole_polaron_mass_m_e": null, "mean_longitudinal_polar_phonon_meV": 94}, "structure": {"cell": {"a": 14.981, "b": 5.745, "c": 7.605, "beta": 92.49}, "sites": [["Al", "2a", 0, 0, 0], ["Al", "2a", 0.0448, 0, 0.6464], ["Al", "2a", 0.1971, 0, 0.9845], ["Al", "2a", 0.309, 0, 0.4632], ["Al", "2a", 0.5414, 0, 0.643], ["Al", "4b", 0.1243, 0.2432, 0.3139], ["Al", "4b", 0.3637, 0.2472, 0.7969], ["Si", "2a", 0.4507, 0, 0.1424], ["Si", "2a", 0.6962, 0, 0.9706], ["B", "2a", 0.7701, 0, 0.5111], ["O", "2a", 0.0599, 0, 0.2047], ["O", "2a", 0.0966, 0, 0.8592], ["O", "2a", 0.197, 0, 0.3887], ["O", "2a", 0.2909, 0, 0.8582], ["O", "2a", 0.3799, 0, 0.2914], ["O", "2a", 0.4264, 0, 0.6912], ["O", "2a", 0.5539, 0, 0.2223], ["O", "2a", 0.6158, 0, 0.8258], ["O", "2a", 0.696, 0, 0.4016], ["O", "2a", 0.7934, 0, 0.8804], ["O", "2a", 0.9412, 0, 0.7556], ["O", "4b", 0.0603, 0.2471, 0.5225], ["O", "4b", 0.1942, 0.269, 0.0966], ["O", "4b", 0.308, 0.2905, 0.5681], ["O", "4b", 0.4374, 0.23, 0.0128]], "relaxed_in": "r²SCAN", "starting_structure": "a calculated one from the Materials Project"}, "ground_state": {"method": "r²SCAN", "program": "dft", "energy_above_hull_meV_per_atom": 12, "magnetic_order": "none"}, "notes_on_the_results": {"notes": ["ε∞ is 2.68 and ε₀ is 6.69, and 1/ε∞ − 1/ε₀, as a mean over directions, is 0.223. The longitudinal polar modes that screen most lie between 51 and 153 meV. One mean stands for them only roughly.", "Electrons, at Γ: the conductivity mass is 0.46, and α uses ⟨√m⟩² = 0.46. Summed over the polar modes, α is 1.87, and with a mean phonon of 94 meV the length √(ħ/2mω) is 9.4 Å. The polaron is bound by 180 meV, and its mass is 0.65.", "Holes, at the zone-boundary point k = (0.5, 0.5, 0): the conductivity mass is 8.2, and α uses ⟨√m⟩² = 12. Summed over the polar modes, α is 9.51, and with a mean phonon of 94 meV the length √(ħ/2mω) is 1.9 Å. The polaron is bound by 1170 meV, and its mass is 1900. With the band's anisotropy, the coupling is taken to add to the polaron's mass as α = 11.52 would in a round band. By direction and band, the masses run from about 5.3 to 120 or more, so one mass stands for them only roughly. The polaron's binding and mass count as no value, since so strongly coupled a carrier may well trap itself and hop, which a large polaron's model doesn't describe."]}, "run_times": {"this_property": ["r²SCAN DFPT Γ-point phonons, permittivity and Born charges with their ground state (31 atoms, 36 k-points, further k-points of its own for the field's response): 85 s on 16 vCPUs (AMD EPYC).", "r²SCAN single point with band energies, 2 runs (31 atoms, 36 k-points): 23 s (bands at 105 k-points) and 40 s (bands at 189 k-points) on 16 vCPUs (AMD EPYC).", "Together these used 39 vCPU-minutes."]}}